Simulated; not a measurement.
{"formula": "Pt2Ag5Au5", "space_group": "C2/m", "property": "Mössbauer parameters", "of": {"nucleus": "197Au"}, "method": {"name": "r²SCAN", "program": "dft", "known_error": "Those of linear gold(I) were 11 to 38% too small, and those of square-planar gold(III) up to 1.9 mm/s off, most of all where the measured one is near zero."}, "notes": ["Spin–orbit coupling is left out, which can move the gradients at and beside Pt and Au. In our tests it moved some heavy elements' by next to nothing, and Bi's in Bi₂Se₃ by over half.", "Where the asymmetry is near 1, the signs and Vzz's axis say little."], "caution": "Some of these results are doubtful; see the notes after them.", "values": {"sites": {"Au1": {"isomer_shift_mm_per_s": null, "quadrupole_splitting_mm_per_s": -1.43, "Vzz_1e21_V_per_m2": -12.8, "asymmetry": 0.6, "Vzz_axis": "towards a neighbouring Pt"}, "Au2": {"isomer_shift_mm_per_s": null, "quadrupole_splitting_mm_per_s": 0.44, "Vzz_1e21_V_per_m2": 4.12, "asymmetry": 0.2, "Vzz_axis": "at 46° to its shortest bond (to Ag)"}, "Au3": {"isomer_shift_mm_per_s": null, "quadrupole_splitting_mm_per_s": 0.56, "Vzz_1e21_V_per_m2": 4.72, "asymmetry": 0.89, "Vzz_axis": "along b"}}}, "structure": {"cell": {"a": 12.041, "b": 4.151, "c": 9.042, "beta": 115.77}, "sites": [["Pt", "4i", 0.4162, 0, 0.7477], ["Ag", "2a", 0, 0, 0], ["Ag", "4i", 0.0822, 0, 0.75], ["Ag", "4i", 0.1675, 0, 0.4997], ["Au", "2d", 0, 0.5, 0.5], ["Au", "4i", 0.2478, 0, 0.2491], ["Au", "4i", 0.3368, 0, 0.0006]], "relaxed_in": "r²SCAN", "starting_structure": "a calculated one from the Alexandria database"}, "ground_state": {"method": "r²SCAN", "program": "dft", "energy_above_hull_meV_per_atom": 21, "magnetic_order": "none"}, "notes_on_the_results": {"notes": ["The parameters are for atoms at rest. Velocities are for the γ ray of 77.3 keV. The splitting has the sign of eQVzz, for the ground level's tabulated quadrupole moment Q of +547 mb (Stone, IAEA, INDC(NDS)-0833, 2021). A site's number counts its element's sites in the structure's order.", "At Au1 the isomer shift comes out as +0.83 mm/s.", "At Au2 the isomer shift comes out as +0.11 mm/s.", "At Au3 the isomer shift comes out as +0.26 mm/s.", "At Au3, a coarser mesh of k-points changes the quadrupole splitting by 0.04 mm/s.", "By Löwdin's projections in the DFT code, Au1's d orbitals hold 9.77 electrons, and dxy + dx²−y² − (dxz + dyz)/2 − dz² is +0.04, with z along the axis of Vzz; Au2's d orbitals hold 9.78 electrons, and dxy + dx²−y² − (dxz + dyz)/2 − dz² is 0.00, with z along the axis of Vzz; Au3's d orbitals hold 9.78 electrons, and dxy + dx²−y² − (dxz + dyz)/2 − dz² is −0.01, with z along the axis of Vzz. These counts move charge from anions to cations, so they compare only between sites with like neighbours, and to about 0.03 electron. A positive imbalance makes Vzz more positive, but uneven p orbitals, which aren't counted, often outweigh it.", "The isomer shift is against a source in Pt, from the density at the nucleus by a straight line that is fitted to the measured shifts of 12 sites. It misses those by nearly a fifth of their range, so the shift isn't given as a value."]}, "run_times": {"this_property": ["r²SCAN single point with electric field gradients (12 atoms, 972 k-points): 54 s on 16 vCPUs (Intel Xeon).", "r²SCAN single point with electric field gradients on a coarser k-mesh as a check (12 atoms, 480 k-points): 49 s on 4 vCPUs (Intel Xeon).", "r²SCAN single point (12 atoms, 480 k-points): 48 s on 16 vCPUs (Intel Xeon).", "Together these used 30 vCPU-minutes."]}}